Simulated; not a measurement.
{"material": "Pd₅In₃ on 4H-SiC(000-1)", "family": "contacts to silicon carbide", "design": {"semiconductor": "4H-SiC", "face": "(000-1)", "contact": "Pd5In3"}, "name": "Pd₅In₃ on 4H-SiC(000-1)", "semiconductor": "4H-SiC", "semiconductor_face": "(000-1)", "contact": "Pd5In3", "contact_structure": "relaxed from COD 1539292", "contact_space_group": "Pbam", "spin": "none, so any magnetic order is left out", "terminating_element": null, "segregated_element": null, "method": "Periodic cells of alternating semiconductor and contact, each with two interfaces and its own orientation of the contact, which takes the strain. The learned potential PET-MAD chose each cell's endings and arrangement. Our DFT code then relaxed all but the semiconductor's middle in r²SCAN (PAW, 480 eV). A barrier joins r²SCAN's Fermi level to the bulk's HSE06 band edges through the electrostatic potential in that middle, with spin–orbit coupling in the valence edge. It is the named face's, and the interface energy is the mean of that face's and the opposite one's. The interface energy is against the bulk semiconductor and the strained contact, whose strain energy is the learned potential's, at the chemical potentials given, which are in the middle of any range that is left free, and against the pure element for any added atoms. That with no reservoir has each cell at the potentials that favour it least, of those that the two crystals allow. A relaxation has settled once its forces are under 0.12 eV/Å and the next step promises under 0.03 eV, or once they are under 0.35 eV/Å and two steps have gained under 0.03 eV.", "check_against_measurements": {"summary": "This method failed its comparison with measurements on such contacts. Against 8 published barriers of cleanly laid or reacted contacts on bare 6H-SiC, it was 0.39 eV off (root mean square), and 0.18 eV too high on average. Seven more, on oxygen-covered 3C-SiC, were 0.71 eV too low. Over all 15, the difference between two contacts was 0.51 eV off, which is worse than the 0.41 eV of predicting none, and had the right sign in only 12 of 23 pairs that differ by 0.2 eV or more. Most compounds, and interface energies, are unchecked. The calculated gaps are 0.11 to 0.14 eV under the measured ones in Hara's thesis (Kyoto University). So these values are this method's, and aren't known to be a real contact's.", "properties": {}}, "notes": ["with one cell, the barrier is that of the arrangement found, and another search could give a different one", "on this polar face the barrier is rough, as the potential's slope in the semiconductor's middle is followed in a straight line to the face", "every interface is clean and at 0 K; the search lets the outer 3 to 4 Å of each crystal mix, which for a reactive metal can take up most or all of the contact, as that may be only 11 Å thick", "the search is short and can miss the lowest arrangement, and the barriers have no image lowering or band bending", "the k-mesh is shifted to leave out the zone's centre, so states at a band's very edge aren't sampled; a negative barrier means that the Fermi level lies in the band, and its size is rough", "VASP supplied the band edges' small steps from the k-mesh to the true extrema, and the spin–orbit shift", "the search could add or remove outer atoms, so the element that meets the contact needn't be the one that usually ends this face"], "electron_barrier_eV": 1.18, "hole_barrier_eV": 1.96, "hse06_band_gap_eV": 3.14, "interface_energy_J_per_m2": 1.22, "interface_energy_with_no_reservoir_J_per_m2": 2.05, "values_are": "means over the cells", "cells_without_a_result": 0, "barrier_standard_error_eV": 0.27, "barrier_standard_error_is": "from the 0.27 eV by which such a contact's cells usually scatter", "chemical_potentials_against_the_elements_eV": {"Si": -0.36, "C": -0.36, "Pd": -0.47, "In": -0.78}, "cells": [{"contact_face": "(010)", "contact_strains_percent": [-3.4, -5.8], "area_angstrom2": 65.5, "formula": "C64In18Pd37Si74", "electron_barrier_eV": 1.18, "hole_barrier_eV": 1.96, "interface_energy_J_per_m2": 1.22, "rough_electron_barrier_at_the_opposite_face_eV": 1.72, "k_mesh": [6, 2, 1], "largest_force_eV_per_angstrom": 0.076, "relaxation_settled": true, "thickest_mixed_layer_angstrom": 0.0, "contact_atoms": 55, "contact_atoms_over_3.6_angstrom_from_the_semiconductors": 35, "structure_from_the_learned_potential": {"lattice_angstrom": [[4.614, 2.664, 0.0], [-6.152, 10.655, 0.0], [-3.59, 2.778, 36.518]], "species": ["In", "In", "In", "Pd", "Pd", "Pd", "Pd", "Pd", "Pd", "In", "In", "In", "Pd", "Pd", "Pd", "Pd", "Pd", "Pd", "Si", "Si", "Si", "Si", "Si", "Si", "Si", "Si", "Si", "Si", "C", "C", "C", "C", "C", "C", "C", "C", "Si", "Si", "Si", "Si", "Si", "Si", "Si", "Si", "C", "C", "C", "C", "C", "C", "C", "C", "Si", "Si", "Si", "Si", "Si", "Si", "Si", "Si", "C", "C", "C", "C", "C", "C", "C", "C", "Si", "Si", "Si", "Si", "Si", "Si", "Si", "Si", "C", "C", "C", "C", "C", "C", "C", "C", "Si", "Si", "Si", "Si", "Si", "Si", "Si", "Si", "C", "C", "C", "C", "C", "C", "C", "C", "Si", "Si", "Si", "Si", "Si", "Si", "Si", "Si", "C", "C", "C", "C", "C", "C", "C", "C", "Si", "Si", "Si", "Si", "Si", "Si", "Si", "Si", "C", "C", "C", "C", "C", "C", "C", "C", "Si", "Si", "Si", "Si", "Si", "Si", "Si", "Si", "C", "C", "C", "C", "C", "C", "C", "C", "Si", "Si", "Si", "Si", "Si", "Si", "Si", "Si", "Pd", "Pd", "Pd", "Pd", "Pd", "Pd", "Pd", "Pd", "In", "In", "In", "Pd", "Pd", "In", "In", "In", "Pd", "Pd", "Pd", "Pd", "Pd", "Pd", "In", "In", "In", "Pd", "Pd", "Pd", "Pd", "Pd", "Pd", "In", "In", "In", "Pd", "Pd", "Pd"], "cartesian_positions_angstrom": [[-0.906, 2.326, -16.048], [-3.05, 6.137, -15.87], [-4.814, 9.21, -15.848], [1.437, 3.669, -15.848], [-2.534, 10.601, -15.812], [-0.707, 7.436, -15.773], [-1.074, 4.694, -14.865], [1.06, 0.985, -14.849], [-3.11, 8.154, -14.066], [3.363, 2.329, -14.3], [1.201, 5.954, -14.279], [-0.84, 9.513, -13.796], [-1.265, 2.392, -12.829], [-3.015, 5.552, -12.796], [-3.175, 10.754, -12.776], [1.304, 3.244, -12.768], [-0.906, 7.15, -12.65], [-0.687, 11.833, -12.511], [-0.752, 4.689, -12.517], [0.723, 0.966, -12.498], [-1.506, 7.939, -10.453], [-3.084, 5.338, -10.449], [-4.632, 8.05, -10.435], [3.084, 5.304, -10.438], [-3.059, 10.686, -10.423], [1.531, 2.698, -10.391], [-0.051, 5.301, -10.342], [-6.105, 10.668, -10.348], [-3.048, 8.877, -9.84], [-0.009, 8.916, -9.832], [1.523, 6.202, -9.83], [3.092, 3.541, -9.771], [-1.536, 11.559, -9.726], [-4.578, 11.569, -9.719], [-1.564, 6.207, -9.712], [-0.013, 3.526, -9.71], [-3.068, 8.878, -7.909], [-0.003, 8.891, -7.909], [1.536, 6.214, -7.901], [3.081, 3.553, -7.864], [-1.534, 11.548, -7.846], [-1.549, 6.216, -7.851], [-4.601, 11.554, -7.843], [-0.006, 3.544, -7.843], [-1.539, 9.764, -7.266], [0.002, 7.112, -7.273], [-3.087, 7.113, -7.262], [-4.599, 9.767, -7.256], [1.539, 4.444, -7.254], [-1.55, 4.435, -7.244], [-3.068, 12.44, -7.229], [0.001, 1.771, -7.23], [-3.072, 12.436, -5.342], [0.001, 1.775, -5.342], [-1.537, 9.764, -5.361], [-4.605, 9.767, -5.354], [0.002, 7.108, -5.365], [-3.082, 7.108, -5.36], [1.539, 4.445, -5.353], [-1.543, 4.44, -5.351], [-1.534, 11.542, -4.724], [1.542, 0.887, -4.718], [-0.001, 8.88, -4.725], [-3.073, 8.88, -4.722], [1.534, 6.218, -4.721], [-1.539, 6.22, -4.73], [3.075, 3.556, -4.714], [0.0, 3.554, -4.721], [-1.538, 11.543, -2.832], [1.538, 0.888, -2.832], [0.0, 8.879, -2.832], [-3.076, 8.879, -2.832], [1.538, 6.215, -2.832], [-1.538, 6.215, -2.832], [3.076, 3.552, -2.832], [0.0, 3.552, -2.832], [0.0, 10.655, -2.209], [-3.076, 10.655, -2.209], [-3.076, 5.327, -2.209], [-1.538, 7.991, -2.209], [-1.538, 2.664, -2.209], [0.0, 5.327, -2.209], [0.0, 0.0, -2.209], [1.538, 2.664, -2.209], [0.0, 10.655, -0.315], [-3.076, 10.655, -0.315], [-3.076, 5.327, -0.315], [-1.538, 7.991, -0.315], [-1.538, 2.664, -0.315], [0.0, 5.327, -0.315], [0.0, 0.0, -0.315], [1.538, 2.664, -0.315], [-1.538, 11.543, 0.315], [1.538, 0.888, 0.315], [0.0, 8.879, 0.315], [-3.076, 8.879, 0.315], [1.538, 6.215, 0.315], [-1.538, 6.215, 0.315], [3.076, 3.552, 0.315], [0.0, 3.552, 0.315], [-1.538, 11.543, 2.203], [1.538, 0.888, 2.203], [0.0, 8.879, 2.203], [-3.076, 8.879, 2.203], [1.538, 6.215, 2.203], [-1.538, 6.215, 2.203], [3.076, 3.552, 2.203], [0.0, 3.552, 2.203], [-3.076, 12.431, 2.826], [0.0, 1.776, 2.826], [-1.538, 9.767, 2.826], [-4.614, 9.767, 2.826], [0.0, 7.103, 2.826], [-3.076, 7.103, 2.826], [1.538, 4.44, 2.826], [-1.538, 4.44, 2.826], [-3.072, 12.437, 4.711], [-0.006, 1.783, 4.72], [-1.53, 9.766, 4.71], [-4.614, 9.767, 4.697], [-0.004, 7.101, 4.728], [-3.072, 7.093, 4.719], [1.535, 4.437, 4.728], [-1.538, 4.439, 4.73], [-1.533, 11.545, 5.339], [1.536, 0.892, 5.314], [0.003, 8.876, 5.375], [-3.073, 8.874, 5.312], [1.535, 6.213, 5.358], [-1.537, 6.211, 5.389], [3.075, 3.554, 5.376], [-0.003, 3.553, 5.39], [-3.082, 8.882, 7.172], [-4.613, 11.534, 7.174], [-1.536, 11.542, 7.218], [1.531, 6.209, 7.238], [0.003, 8.88, 7.274], [3.081, 3.549, 7.276], [-0.006, 3.549, 7.295], [-1.54, 6.208, 7.295], [-3.077, 10.652, 7.773], [-4.611, 8.008, 7.844], [-6.132, 10.644, 7.845], [1.544, 2.636, 7.869], [-1.557, 8.008, 7.865], [1.533, 7.977, 7.908], [3.062, 5.326, 7.91], [0.005, 5.327, 7.932], [-3.289, 10.522, 9.641], [-1.88, 8.201, 9.702], [1.544, 2.265, 9.708], [-4.369, 8.249, 9.711], [-5.805, 10.733, 9.714], [1.54, 7.645, 9.787], [2.777, 5.495, 9.789], [0.306, 5.499, 9.824], [-1.427, 10.037, 11.054], [-2.79, 12.378, 11.045], [-3.099, 6.831, 11.199], [-0.25, 1.885, 11.204], [-0.367, 7.388, 11.297], [1.604, 3.974, 11.317], [-1.226, 4.616, 11.38], [-4.525, 9.806, 11.785], [1.318, 6.105, 12.989], [4.018, 2.912, 13.326], [-0.046, 10.002, 13.336], [-2.305, 8.657, 13.447], [1.718, 1.642, 13.435], [-0.274, 3.325, 13.956], [-1.857, 6.087, 13.92], [-4.215, 9.966, 14.795], [-1.916, 11.286, 14.795], [2.17, 4.326, 14.761], [0.197, 7.733, 14.781], [-0.008, 0.795, 15.946], [-1.98, 4.224, 15.965], [-3.894, 7.566, 16.015], [2.351, 2.036, 16.259], [0.308, 5.552, 16.435], [-1.649, 8.991, 16.405], [0.174, 3.104, 17.545], [-1.805, 6.627, 17.773], [-3.873, 10.18, 17.519], [2.492, 4.424, 17.669], [0.507, 7.953, 17.743], [-1.577, 11.522, 17.622], [0.092, 0.638, 18.782], [-1.909, 4.144, 18.916], [-4.027, 7.821, 18.896], [2.326, 1.94, 19.023], [0.391, 5.368, 19.365], [-1.816, 9.201, 19.336]]}, "structure_relaxed_in_r2scan": {"lattice_angstrom": [[4.614, 2.664, 0.0], [-6.152, 10.655, 0.0], [-3.577, 2.83, 36.545]], "species": ["In", "In", "In", "Pd", "Pd", "Pd", "Pd", "Pd", "Pd", "In", "In", "In", "Pd", "Pd", "Pd", "Pd", "Pd", "Pd", "Si", "Si", "Si", "Si", "Si", "Si", "Si", "Si", "Si", "Si", "C", "C", "C", "C", "C", "C", "C", "C", "Si", "Si", "Si", "Si", "Si", "Si", "Si", "Si", "C", "C", "C", "C", "C", "C", "C", "C", "Si", "Si", "Si", "Si", "Si", "Si", "Si", "Si", "C", "C", "C", "C", "C", "C", "C", "C", "Si", "Si", "Si", "Si", "Si", "Si", "Si", "Si", "C", "C", "C", "C", "C", "C", "C", "C", "Si", "Si", "Si", "Si", "Si", "Si", "Si", "Si", "C", "C", "C", "C", "C", "C", "C", "C", "Si", "Si", "Si", "Si", "Si", "Si", "Si", "Si", "C", "C", "C", "C", "C", "C", "C", "C", "Si", "Si", "Si", "Si", "Si", "Si", "Si", "Si", "C", "C", "C", "C", "C", "C", "C", "C", "Si", "Si", "Si", "Si", "Si", "Si", "Si", "Si", "C", "C", "C", "C", "C", "C", "C", "C", "Si", "Si", "Si", "Si", "Si", "Si", "Si", "Si", "Pd", "Pd", "Pd", "Pd", "Pd", "Pd", "Pd", "Pd", "In", "In", "In", "Pd", "Pd", "In", "In", "In", "Pd", "Pd", "Pd", "Pd", "Pd", "Pd", "In", "In", "In", "Pd", "Pd", "Pd", "Pd", "Pd", "Pd", "In", "In", "In", "Pd", "Pd", "Pd"], "cartesian_positions_angstrom": [[-0.907, 2.28, -16.066], [-3.054, 6.114, -15.857], [-4.789, 9.139, -15.826], [1.45, 3.609, -15.884], [-2.488, 10.506, -15.776], [-0.723, 7.432, -15.773], [-1.05, 4.664, -14.9], [1.064, 0.932, -14.867], [-3.083, 8.102, -14.025], [3.375, 2.295, -14.308], [1.215, 5.89, -14.27], [-0.807, 9.445, -13.686], [-1.251, 2.349, -12.833], [-2.996, 5.492, -12.84], [-3.173, 10.743, -12.817], [1.321, 3.183, -12.777], [-0.896, 7.078, -12.596], [-0.645, 11.781, -12.534], [-0.725, 4.64, -12.533], [0.71, 0.894, -12.48], [-1.52, 7.96, -10.449], [-3.088, 5.353, -10.473], [-4.639, 8.071, -10.442], [3.075, 5.314, -10.44], [-3.074, 10.696, -10.449], [1.529, 2.706, -10.392], [-0.052, 5.327, -10.348], [-6.118, 10.699, -10.332], [-3.055, 8.894, -9.828], [-0.012, 8.929, -9.838], [1.524, 6.22, -9.829], [3.079, 3.562, -9.752], [-1.553, 11.58, -9.734], [-4.585, 11.585, -9.707], [-1.569, 6.216, -9.708], [-0.02, 3.548, -9.717], [-3.068, 8.889, -7.909], [-0.004, 8.906, -7.914], [1.534, 6.226, -7.904], [3.076, 3.561, -7.858], [-1.542, 11.562, -7.854], [-1.553, 6.227, -7.855], [-4.602, 11.565, -7.844], [-0.009, 3.554, -7.852], [-1.539, 9.778, -7.259], [-0.001, 7.124, -7.27], [-3.088, 7.122, -7.252], [-4.604, 9.776, -7.251], [1.534, 4.454, -7.249], [-1.55, 4.445, -7.24], [-3.071, 12.449, -7.216], [-0.001, 1.782, -7.224], [-3.074, 12.44, -5.338], [-0.002, 1.781, -5.342], [-1.538, 9.769, -5.361], [-4.608, 9.77, -5.356], [0.001, 7.114, -5.366], [-3.083, 7.113, -5.36], [1.536, 4.449, -5.354], [-1.545, 4.444, -5.353], [-1.535, 11.546, -4.719], [1.538, 0.891, -4.714], [-0.001, 8.884, -4.721], [-3.074, 8.884, -4.719], [1.533, 6.222, -4.718], [-1.539, 6.223, -4.726], [3.072, 3.56, -4.71], [-0.002, 3.559, -4.717], [-1.538, 11.543, -2.832], [1.538, 0.888, -2.832], [0.0, 8.879, -2.832], [-3.076, 8.879, -2.832], [1.538, 6.215, -2.832], [-1.538, 6.215, -2.832], [3.076, 3.552, -2.832], [0.0, 3.552, -2.832], [0.0, 10.655, -2.209], [-3.076, 10.655, -2.209], [-3.076, 5.327, -2.209], [-1.538, 7.991, -2.209], [-1.538, 2.664, -2.209], [0.0, 5.327, -2.209], [0.0, 0.0, -2.209], [1.538, 2.664, -2.209], [0.0, 10.655, -0.315], [-3.076, 10.655, -0.315], [-3.076, 5.327, -0.315], [-1.538, 7.991, -0.315], [-1.538, 2.664, -0.315], [0.0, 5.327, -0.315], [0.0, 0.0, -0.315], [1.538, 2.664, -0.315], [-1.538, 11.543, 0.315], [1.538, 0.888, 0.315], [0.0, 8.879, 0.315], [-3.076, 8.879, 0.315], [1.538, 6.215, 0.315], [-1.538, 6.215, 0.315], [3.076, 3.552, 0.315], [0.0, 3.552, 0.315], [-1.538, 11.543, 2.203], [1.538, 0.888, 2.203], [0.0, 8.879, 2.203], [-3.076, 8.879, 2.203], [1.538, 6.215, 2.203], [-1.538, 6.215, 2.203], [3.076, 3.552, 2.203], [0.0, 3.552, 2.203], [-3.076, 12.431, 2.826], [0.0, 1.776, 2.826], [-1.538, 9.767, 2.826], [-4.614, 9.767, 2.826], [0.0, 7.103, 2.826], [-3.076, 7.103, 2.826], [1.538, 4.44, 2.826], [-1.538, 4.44, 2.826], [-3.074, 12.435, 4.713], [-0.01, 1.78, 4.721], [-1.533, 9.765, 4.713], [-4.618, 9.764, 4.699], [-0.007, 7.101, 4.73], [-3.076, 7.091, 4.721], [1.533, 4.433, 4.731], [-1.538, 4.439, 4.732], [-1.536, 11.543, 5.336], [1.533, 0.888, 5.31], [-0.002, 8.876, 5.373], [-3.078, 8.874, 5.308], [1.533, 6.211, 5.351], [-1.541, 6.211, 5.384], [3.073, 3.551, 5.374], [-0.005, 3.55, 5.385], [-3.084, 8.882, 7.167], [-4.614, 11.532, 7.169], [-1.541, 11.539, 7.218], [1.528, 6.208, 7.231], [-0.006, 8.881, 7.278], [3.077, 3.544, 7.281], [-0.01, 3.544, 7.296], [-1.549, 6.21, 7.296], [-3.082, 10.65, 7.768], [-4.615, 8.013, 7.841], [-6.132, 10.641, 7.844], [1.538, 2.629, 7.866], [-1.566, 8.008, 7.864], [1.524, 7.975, 7.902], [3.056, 5.322, 7.903], [-0.001, 5.327, 7.92], [-3.27, 10.534, 9.636], [-1.902, 8.215, 9.698], [1.546, 2.243, 9.702], [-4.363, 8.238, 9.705], [-5.809, 10.738, 9.709], [1.524, 7.627, 9.777], [2.76, 5.494, 9.78], [0.301, 5.502, 9.808], [-1.415, 10.045, 11.061], [-2.778, 12.39, 11.054], [-3.106, 6.806, 11.194], [-0.267, 1.888, 11.204], [-0.387, 7.376, 11.286], [1.584, 3.973, 11.283], [-1.225, 4.614, 11.366], [-4.526, 9.812, 11.775], [1.304, 6.094, 12.972], [4.029, 2.92, 13.331], [-0.034, 10.017, 13.332], [-2.295, 8.66, 13.416], [1.726, 1.647, 13.418], [-0.268, 3.305, 14.014], [-1.864, 6.105, 13.951], [-4.207, 9.963, 14.766], [-1.914, 11.284, 14.784], [2.176, 4.333, 14.776], [0.199, 7.748, 14.772], [0.018, 0.795, 15.943], [-1.978, 4.247, 15.971], [-3.863, 7.575, 16.004], [2.377, 2.045, 16.258], [0.324, 5.577, 16.444], [-1.619, 9.006, 16.424], [0.184, 3.117, 17.507], [-1.808, 6.63, 17.769], [-3.852, 10.185, 17.489], [2.512, 4.425, 17.686], [0.507, 7.957, 17.78], [-1.554, 11.53, 17.616], [0.121, 0.654, 18.789], [-1.882, 4.14, 18.94], [-4.013, 7.845, 18.91], [2.359, 1.942, 19.01], [0.423, 5.344, 19.389], [-1.812, 9.235, 19.368]]}}], "notes_on_the_results": {"notes": ["the search could add or remove atoms at the chemical potentials given, as if from a reservoir, and the interface energy includes what that gained; had the two crystals been their only source, with pure elements left over, the same cells would give 2.05 J/m², or less if those elements reacted in turn"]}, "run_times": ["structure search with the learned potential PET-MAD (193 atoms): 844 s on 16 vCPUs (Intel Xeon).", "r²SCAN relaxation in our DFT code (193 atoms): 230 s on 16 vCPUs (AMD EPYC).", "r²SCAN single point in our DFT code (193 atoms): 426 s on 16 vCPUs (AMD EPYC)."]}